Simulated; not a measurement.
{"formula": "Mg6CuIn", "space_group": "I4/mmm", "property": "optical response and colour of a metal", "method": {"name": "r²SCAN", "program": "dft", "known_error": "In our tests on 21 metals, its reflectance near 633 nm missed the measured one by 4 percentage points in the median, but by 19 to 28 in copper, TiN and AuAl₂, and in an earlier test by 38 in VN."}, "notes": ["The spectrum is that of independent particles, without local fields or spin–orbit coupling. The free electrons' damping isn't calculated, but taken as 0.1 eV. The transitions between bands are smeared by 0.1 eV, and their lifetimes, which would smooth peaks and dips, are left out.", "A reflectance is a flat surface's at normal incidence, and the colour is that of its mirror reflection in daylight. They and ε are means over polarisations. The film is free-standing and has that mean ε, and the sunlight is AM1.5G. The sphere is far smaller than the wavelength, and a value for a range is a mean over photon energy.", "The lowest plasmon is taken as the first energy at which ε₁ rises through zero with an ε₂ under 2, or under 5 if that zero is sharp. The strongest peak of energy loss can lie far higher. Over 8 eV ε₁ often grazes zero, so the plasmon can be many eV wide, and another zero could have counted. Its energy hasn't been tested against measurement."], "structure": {"cell": {"a": 4.431, "c": 16.87}, "sites": [["Mg", "4e", 0, 0, 0.2494], ["Mg", "8g", 0, 0.5, 0.113], ["Cu", "2a", 0, 0, 0], ["In", "2b", 0, 0, 0.5]], "relaxed_in": "r²SCAN", "starting_structure": "a calculated one from the Alexandria database"}, "values": {"unscreened_plasma_energy_of_free_electrons_eV": 7.52, "least_unscreened_plasma_energy_over_polarisations_eV": 7.44, "polarisation_of_plasmon_and_onset": "none, as they are those of the mean ε", "lowest_plasmon_eV": 11.51, "interband_onset_eV": null, "reflectance_percent": {"450 nm": 87, "550 nm": 88, "633 nm": 87, "650 nm": 87}, "permittivity_at_633_nm": {"ε1": -32, "ε2": 14}, "interband_ε2": {"0.5 eV": 103, "0.75 eV": 86, "1 eV": 51, "1.25 eV": 27, "1.5 eV": 27, "2 eV": 13, "3 eV": 3.7, "5 eV": 1.2}, "plasmonic_quality_−ε1/ε2_at_633_nm": 2.2, "colour_CIELAB": {"L*": 95, "a*": 0, "b*": 1, "C*": 1}, "sunlight_absorbed_by_an_opaque_piece_percent": 13, "daylight_through_a_10_nm_film_percent": 21, "width_of_hyperbolic_range_eV": 0.0, "absorption_of_a_small_sphere_in_water_um2_per_um3": {"400 to 700 nm": 6.4, "700 to 1350 nm": 1.7}, "mean_interband_ε2_from_800_to_2500_nm": 56}, "ground_state": {"method": "r²SCAN", "program": "dft", "energy_above_hull_meV_per_atom": 86, "magnetic_order": "none"}, "notes_on_the_results": {"notes": ["The free electrons' plasma energy is 7.52 eV (7.4 across c and 7.7 along c). With the transitions between bands, the lowest plasmon lies at 11.51 eV, where the mean ε₁ rises through zero and ε₂, with the free electrons' part, is 0.22.", "The mean ε₂ of the transitions between bands is already over 1 at 0.3 eV, the lowest energy that is looked at, so no onset is given. A clear window, in which it stays under 1 just above the plasmon, is looked for only where the plasmon lies under 5 eV.", "The absorption of a small sphere of it in water has no strong, clear peak between 0.5 and 5 eV, but rises to 312 μm² per μm³ by 5 eV. The sphere's plasmon needs ε₁ near −3.5 and a small ε₂."]}, "run_times": {"this_property": ["r²SCAN single point with independent-particle optics (8 atoms, 400 k-points, 200-point k-mesh for the optics, 97 bands, k·p interpolation between the k-points): 64 s on 4 vCPUs (AMD EPYC)."]}}